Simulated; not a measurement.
{"material": "amorphous SiO₂/largely crystalline HfO₂ with an oxide layer of 75% La and 25% Li", "family": "dipole layers between amorphous silica and largely crystalline hafnia", "design": {"dopant": "La", "codopant": "Li", "share": 25}, "added_cations_1e14_per_cm2": {"La": 5.44, "Li": 1.81}, "method": "Learned potentials made this structure. NEP89 quenched the two films, and PET-MAD relaxed them, and then, with every mass set to 25 u, melted the middle of the stack at 5000 K, held it at 3200 K for 4.5 ps, cooled it to 1400 K in 9 ps and then to 100 K, and relaxed it. r²SCAN at 500 eV (PAW, Γ point, dipole correction) then relaxed it for up to 12 steps, towards 0.12 eV/Å. Atoms tagged 0 stayed where the potentials put them, and those tagged 2 moved as one body. The undoped stacks' and crystalline oxides' values were calculated beforehand in the DFT code, with the same PAW files. A threshold shift is the vacuum step of a blank, which is the same stack with a layer of HfO₂, less this stack's.", "check_against_measurements": "This method missed its check: for six elements, differences between mean shifts were 0.32 V off, where 0.25 was allowed and predicting no change gives 0.44. That supports a large change's direction, and not its size. The other quantities are unchecked. No measured shift was compared for Li.", "limits": "There is no silicon channel, gate metal or fixed charge, and the layer was put at the interface by hand. The potentials have no explicit long-range electrostatics. PET-MAD's energies favour large dipoles more than r²SCAN's do, so it probably exaggerates differences between layers. The slab's free faces can set its gap. The melt's height is fixed by an assumed volume for each oxide, which the added thickness mostly repeats.", "note": "This is one small glass. Its step scatters from glass to glass by 0.6 to 1.2 V, depending on the layer, so only the mean of many is a prediction. A state's shares are as the DFT code divides it among the atoms, and another division would give other shares.", "zero_of_the_shifts": "The blank only adds HfO₂ to HfO₂, which should shift nothing, yet its vacuum step lies 0.26 ± 0.05 V from that of the stack with no layer, for an unknown cause. So the zero of these shifts is unsure by about that much, and those from the blank were mostly more negative than the measured ones.", "threshold_shift_of_all_cells_V": {"mean": -0.738, "standard_error": 0.068, "cells": 127, "mean_from_the_stack_with_no_layer": -0.471}, "r2SCAN": {"vacuum_step_hafnia_less_silica_eV": -0.519, "slab_gap_eV": 4.146, "highest_filled_state_shares": {"O": 0.94, "Si": 0.01, "Hf": 0.02, "La": 0.02, "Li": 0.0}, "lowest_empty_state_shares": {"O": 0.4, "Si": 0.0, "Hf": 0.59, "La": 0.0, "Li": 0.0}, "threshold_shift_V": -0.777, "largest_force_left_eV_per_angstrom": 0.109, "dopants": {"La": {"effective_coordination_number": 5.44, "oxygen_bond_angstrom": 2.435, "share_of_its_oxygens_on_Si": 0.59, "share_of_its_oxygens_on_Hf": 0.48}, "Li": {"effective_coordination_number": 3.03, "oxygen_bond_angstrom": 2.024, "share_of_its_oxygens_on_Si": 0.5, "share_of_its_oxygens_on_Hf": 0.5}}, "Si_O_Si_bridges": 41, "oxygens_on_one_Si": 14, "O_O_bonds": 0}, "structure_from_the_learned_potentials": {"cell_angstrom": [10.5, 10.5, 29.0], "elements": "O O Si O O O O Si O O O Si O O O Si O Si Si O O O O O O O Si O Si Si O O O Si O O Si O Si O Si O O O O Si O O Si O Si O O O O Si O O Si O O Si Si O O Si Si O Si Si O O O O Hf O O O O O O O O O Hf Hf O Hf Hf O O Hf O Hf O O O Hf O Hf Hf O O O O O O Hf Hf O O O Hf Hf O O Hf O Hf O O Hf O O O Hf O O O O Hf Hf O Hf O O O Hf O O O O Hf Hf La Li La O La O Li O O La O O O La La O O O", "tags": "100010011000011001001011001001101010111110011001111100111000010011110011221211122212221211122112112121212221221112121211222212211112221121112121111111111111111111", "positions_angstrom": [[6.446, 9.062, 9.918], [10.329, 9.98, 5.45], [3.38, 1.358, 6.153], [6.757, 5.049, 8.347], [0.851, 4.404, 12.776], [6.169, 8.656, 5.649], [4.841, 9.188, 7.832], [4.748, 7.206, 13.832], [4.936, 2.814, 12.291], [3.032, 5.545, 5.224], [8.821, 7.913, 5.526], [7.364, 7.682, 6.193], [7.902, 3.769, 6.378], [8.684, 7.611, 10.178], [3.328, 1.872, 10.456], [0.332, 0.782, 6.268], [10.494, 8.426, 7.558], [4.23, 2.039, 9.137], [10.331, 9.633, 8.647], [9.469, 2.91, 8.374], [9.368, 4.2, 10.893], [4.723, 3.605, 8.974], [6.031, 5.423, 10.765], [5.414, 0.845, 9.314], [10.488, 4.592, 6.67], [1.016, 7.548, 5.259], [10.244, 3.53, 9.679], [3.54, 8.05, 5.887], [9.413, 3.357, 6.813], [6.675, 5.607, 12.274], [9.831, 2.329, 13.139], [0.295, 0.471, 7.872], [0.389, 2.43, 10.728], [10.304, 8.426, 5.928], [4.636, 8.234, 12.527], [1.853, 0.997, 5.832], [3.632, 9.356, 11.907], [7.692, 6.856, 12.396], [3.692, 1.774, 12.075], [7.226, 4.126, 12.704], [0.845, 0.615, 16.596], [9.912, 2.078, 5.946], [6.963, 6.157, 5.889], [6.798, 2.981, 10.371], [0.851, 4.578, 9.131], [3.625, 4.202, 5.991], [1.872, 6.428, 7.39], [3.315, 6.728, 14.324], [7.817, 8.532, 9.195], [3.837, 9.316, 10.275], [6.08, 4.291, 9.616], [0.507, 9.602, 10.068], [3.558, 1.579, 7.76], [3.666, 2.724, 5.301], [7.205, 1.455, 12.607], [5.073, 9.71, 9.325], [5.466, 5.878, 13.276], [4.324, 0.111, 5.686], [2.386, 6.914, 5.906], [5.187, 4.408, 6.358], [7.48, 7.823, 7.792], [8.991, 7.745, 11.811], [4.714, 9.126, 6.23], [2.556, 3.998, 7.214], [8.752, 9.319, 12.249], [10.327, 3.45, 12.077], [6.558, 2.784, 12.052], [9.965, 1.443, 16.997], [6.7, 4.818, 6.735], [1.29, 4.928, 7.626], [10.368, 7.317, 12.423], [8.666, 9.898, 8.869], [6.391, 5.678, 23.711], [1.141, 8.432, 21.95], [3.035, 3.176, 18.104], [1.133, 5.705, 21.759], [1.072, 5.838, 15.394], [6.709, 3.139, 16.16], [8.202, 4.735, 18.022], [4.645, 8.434, 21.939], [4.644, 0.459, 21.754], [6.392, 0.428, 23.706], [9.745, 6.776, 18.852], [2.889, 5.68, 23.705], [9.894, 9.552, 22.248], [8.14, 1.715, 23.343], [2.926, 4.47, 20.022], [8.14, 6.964, 23.341], [1.087, 0.491, 19.724], [1.126, 10.014, 17.871], [3.023, 4.179, 16.256], [4.641, 1.717, 23.337], [4.64, 3.183, 21.948], [4.487, 0.482, 19.575], [6.416, 4.548, 20.081], [9.891, 8.117, 23.775], [9.834, 3.933, 16.24], [8.268, 0.381, 19.582], [6.389, 8.12, 23.762], [4.683, 6.001, 19.534], [4.641, 6.969, 23.332], [9.426, 7.436, 15.925], [6.389, 2.869, 23.772], [7.788, 2.141, 18.676], [1.137, 3.18, 21.948], [9.888, 5.675, 23.711], [8.147, 8.429, 21.95], [10.112, 5.934, 16.842], [9.886, 4.299, 22.241], [9.888, 2.867, 23.768], [6.476, 7.045, 19.238], [9.847, 4.522, 20.129], [8.086, 5.901, 19.671], [2.888, 4.3, 22.241], [9.943, 9.691, 20.152], [2.894, 8.119, 23.762], [2.815, 8.457, 18.21], [9.894, 0.427, 23.72], [9.662, 3.149, 18.259], [2.884, 7.045, 19.796], [2.889, 2.868, 23.768], [2.894, 9.552, 22.237], [8.147, 0.453, 21.763], [4.642, 5.704, 21.755], [1.49, 6.491, 17.8], [1.139, 1.716, 23.34], [2.896, 0.428, 23.704], [4.658, 4.576, 18.125], [4.263, 7.056, 17.641], [6.356, 10.242, 20.079], [6.381, 3.452, 18.022], [6.391, 4.3, 22.242], [8.138, 3.176, 21.948], [1.138, 6.966, 23.339], [10.06, 1.73, 19.677], [8.197, 9.635, 18.099], [8.139, 5.703, 21.759], [1.23, 5.595, 19.626], [4.906, 2.05, 18.387], [2.813, 9.715, 20.08], [1.137, 0.457, 21.759], [4.425, 9.7, 18.044], [6.398, 9.552, 22.237], [2.938, 6.201, 16.236], [6.427, 8.71, 17.092], [9.774, 8.657, 18.416], [6.695, 9.706, 13.327], [0.604, 10.49, 15.127], [0.407, 0.252, 12.041], [5.689, 8.006, 14.859], [7.403, 1.162, 9.589], [4.404, 0.272, 12.313], [2.398, 8.262, 16.26], [8.272, 1.957, 15.171], [2.678, 1.705, 19.52], [2.374, 1.871, 12.934], [7.16, 10.424, 15.314], [1.377, 3.415, 14.787], [0.818, 8.046, 14.438], [1.07, 3.956, 18.33], [2.174, 9.294, 12.502], [2.033, 1.75, 16.744]]}, "structure_after_r2SCAN": {"cell_angstrom": [10.5, 10.5, 29.0], "elements": "O O Si O O O O Si O O O Si O O O Si O Si Si O O O O O O O Si O Si Si O O O Si O O Si O Si O Si O O O O Si O O Si O Si O O O O Si O O Si O O Si Si O O Si Si O Si Si O O O O Hf O O O O O O O O O Hf Hf O Hf Hf O O Hf O Hf O O O Hf O Hf Hf O O O O O O Hf Hf O O O Hf Hf O O Hf O Hf O O Hf O O O Hf O O O O Hf Hf O Hf O O O Hf O O O O Hf Hf La Li La O La O Li O O La O O O La La O O O", "tags": "100010011000011001001011001001101010111110011001111100111000010011110011221211122212221211122112112121212221221112121211222212211112221121112121111111111111111111", "positions_angstrom": [[6.449, 9.071, 9.922], [10.329, 9.98, 5.45], [3.38, 1.358, 6.153], [6.757, 5.049, 8.347], [0.908, 4.336, 12.694], [6.169, 8.656, 5.649], [4.841, 9.188, 7.832], [4.706, 7.122, 13.709], [4.957, 2.74, 12.245], [3.032, 5.545, 5.224], [8.821, 7.913, 5.526], [7.364, 7.682, 6.193], [7.902, 3.769, 6.378], [8.662, 7.559, 10.135], [3.322, 1.838, 10.431], [0.332, 0.782, 6.268], [10.494, 8.426, 7.558], [4.239, 2.036, 9.13], [10.331, 9.633, 8.647], [9.469, 2.91, 8.374], [9.366, 4.206, 10.87], [4.723, 3.605, 8.974], [6.027, 5.385, 10.763], [5.428, 0.848, 9.295], [10.488, 4.592, 6.67], [1.016, 7.548, 5.259], [10.244, 3.532, 9.664], [3.54, 8.05, 5.887], [9.413, 3.357, 6.813], [6.69, 5.528, 12.264], [9.808, 2.322, 13.085], [0.295, 0.471, 7.872], [0.371, 2.41, 10.689], [10.304, 8.426, 5.928], [4.62, 8.126, 12.387], [1.853, 0.997, 5.832], [3.624, 9.288, 11.83], [7.702, 6.78, 12.368], [3.707, 1.708, 12.039], [7.238, 4.038, 12.67], [0.864, 0.49, 16.368], [9.912, 2.078, 5.946], [6.963, 6.157, 5.889], [6.818, 2.956, 10.314], [0.854, 4.581, 9.127], [3.625, 4.202, 5.991], [1.872, 6.428, 7.39], [3.268, 6.625, 14.164], [7.815, 8.528, 9.193], [3.81, 9.306, 10.202], [6.086, 4.276, 9.604], [0.483, 9.6, 10.074], [3.558, 1.579, 7.76], [3.666, 2.724, 5.301], [7.231, 1.355, 12.442], [5.08, 9.719, 9.314], [5.482, 5.788, 13.265], [4.324, 0.111, 5.686], [2.386, 6.914, 5.906], [5.187, 4.408, 6.358], [7.48, 7.823, 7.792], [9.02, 7.625, 11.757], [4.714, 9.126, 6.23], [2.556, 3.998, 7.214], [8.846, 9.185, 12.268], [10.327, 3.433, 12.024], [6.571, 2.716, 11.978], [10.03, 1.393, 16.735], [6.7, 4.818, 6.735], [1.29, 4.928, 7.626], [10.395, 7.086, 12.263], [8.664, 9.89, 8.865], [6.328, 5.52, 23.485], [1.078, 8.274, 21.724], [3.012, 3.03, 17.898], [1.07, 5.547, 21.533], [1.035, 5.712, 15.257], [6.571, 3.09, 15.94], [8.118, 4.61, 17.829], [4.582, 8.276, 21.712], [4.581, 0.301, 21.527], [6.328, 0.27, 23.48], [9.681, 6.645, 18.642], [2.826, 5.522, 23.478], [9.831, 9.394, 22.022], [8.076, 1.557, 23.117], [2.878, 4.319, 19.803], [8.077, 6.806, 23.114], [1.017, 0.352, 19.504], [1.062, 9.883, 17.643], [2.991, 4.051, 16.068], [4.578, 1.559, 23.111], [4.577, 3.025, 21.722], [4.409, 0.358, 19.363], [6.359, 4.408, 19.867], [9.828, 7.959, 23.549], [9.709, 3.853, 16.043], [8.212, 0.256, 19.346], [6.326, 7.962, 23.536], [4.624, 5.87, 19.337], [4.578, 6.811, 23.106], [9.387, 7.34, 15.725], [6.326, 2.712, 23.546], [7.755, 1.984, 18.331], [1.074, 3.022, 21.721], [9.825, 5.517, 23.485], [8.084, 8.271, 21.724], [10.036, 5.837, 16.642], [9.823, 4.141, 22.014], [9.825, 2.71, 23.542], [6.42, 6.917, 19.047], [9.788, 4.372, 19.896], [8.022, 5.776, 19.466], [2.824, 4.142, 22.014], [9.882, 9.55, 19.923], [2.831, 7.961, 23.535], [2.74, 8.319, 18.023], [9.831, 0.269, 23.493], [9.612, 3.045, 18.066], [2.828, 6.899, 19.63], [2.825, 2.711, 23.541], [2.831, 9.394, 22.01], [8.084, 0.296, 21.536], [4.579, 5.546, 21.529], [1.452, 6.392, 17.627], [1.076, 1.558, 23.113], [2.832, 0.27, 23.478], [4.602, 4.471, 17.907], [4.21, 6.948, 17.474], [6.294, 10.116, 19.813], [6.324, 3.353, 17.812], [6.328, 4.143, 22.016], [8.074, 3.018, 21.722], [1.075, 6.808, 23.113], [9.989, 1.592, 19.448], [8.181, 9.534, 17.86], [8.075, 5.546, 21.532], [1.189, 5.448, 19.412], [4.868, 1.941, 18.222], [2.735, 9.572, 19.864], [1.073, 0.299, 21.532], [4.317, 9.612, 17.823], [6.334, 9.394, 22.011], [2.908, 6.063, 16.076], [6.328, 8.656, 16.942], [9.718, 8.538, 18.171], [6.702, 9.597, 13.213], [0.627, 10.391, 14.882], [0.413, 0.24, 12.08], [5.606, 7.955, 14.742], [7.43, 1.116, 9.632], [4.401, 0.196, 12.258], [2.346, 8.126, 16.076], [8.191, 1.919, 15.052], [2.608, 1.566, 19.311], [2.382, 1.794, 12.89], [7.078, 10.366, 15.174], [1.299, 3.287, 14.702], [0.814, 7.896, 14.25], [1.031, 3.827, 18.091], [2.17, 9.217, 12.423], [2.089, 1.576, 16.546]]}, "run_times": ["melt and quench of 2 cells with the learned potential PET-MAD, 64 runs (162 atoms): 2,010 to 5,324 s each on 4 vCPUs (AMD EPYC, Intel Xeon).", "r²SCAN relaxation, 127 runs (162 atoms): 122 to 1,111 s each on 16 vCPUs (AMD EPYC, Intel Xeon).", "HSE06 single point, 4 runs (162 atoms): 418 to 564 s each on 16 vCPUs (AMD EPYC)."]}